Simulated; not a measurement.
{"formula": "CaTeO3", "space_group": "P2_1", "property": "infrared spectrum", "method": {"name": "r²SCAN, from the harmonic vibrations at Γ and the Born charges", "program": "dft", "known_error": "In our tests of r²SCAN on 200 measured infrared and Raman lines of 41 crystals, half of the frequencies were within 1.6% and nine in ten within 7%, soft ones worst, but no intensity was compared with a measurement."}, "notes": ["By symmetry, the optical modes are 44A + 43B, seen in both Raman and infrared spectra.", "Only a few kinds of bond are examined in naming a mode's motion, so it may also stretch others.", "The lines are at their harmonic, transverse frequencies. Stability away from Γ wasn't calculated. Intensities are areas, averaged over directions and for a mole of the formula as it's written. A relative one has the largest as 100. Brackets give the direction of the field that is absorbed. Only the main shares of the kinetic energy are given.", "The values leave out spin–orbit coupling.", "The remaining notes are on the crystal's structure and ground state.", "A real form can lie above another if it is made at high pressure or temperature. DFT can also misrank two forms, as r²SCAN puts rutile above anatase, and hcp Co above bcc.", "The gap in r²SCAN is typically 20 to 30% too narrow, by our tests."], "caution": "Some of these results are doubtful; see the notes after them.", "structure": {"cell": {"a": 8.517, "b": 5.684, "c": 11.34, "beta": 110.09}, "sites": [["Ca", "2a", 0.0021, 0, 0.132], ["Ca", "2a", 0.0216, 0.9279, 0.6171], ["Ca", "2a", 0.297, 0.9829, 0.9474], ["Te", "2a", 0.2542, 0.4926, 0.1704], ["Te", "2a", 0.3069, 0.9059, 0.4728], ["Te", "2a", 0.3304, 0.4217, 0.7529], ["O", "2a", 0.0749, 0.395, 0.217], ["O", "2a", 0.1527, 0.2334, 0.7575], ["O", "2a", 0.1531, 0.726, 0.0513], ["O", "2a", 0.1719, 0.1454, 0.4952], ["O", "2a", 0.1821, 0.6733, 0.5157], ["O", "2a", 0.2061, 0.2572, 0.0474], ["O", "2a", 0.2372, 0.6952, 0.7944], ["O", "2a", 0.2397, 0.8764, 0.2997], ["O", "2a", 0.4701, 0.3127, 0.9104]], "relaxed_in": "r²SCAN", "starting_structure": "a calculated one from the Materials Project"}, "values": {"infrared_active_lines": 87, "strongest_line_cm-1": 690, "its_intensity_km_per_mol": 296, "total_intensity_km_per_mol": 2672, "highest_polar_longitudinal_frequency_cm-1": 805, "lines": [{"frequency_cm-1": 48, "symmetry": "B (⊥ b)", "relative_intensity": 1, "raman_active": true, "kinetic_energy": "Te 63%, O 25%", "motion": "shifts TeO₃ groups"}, {"frequency_cm-1": 59, "symmetry": "A (∥ b)", "relative_intensity": 0, "raman_active": true, "kinetic_energy": "Te 64%, O 26%", "motion": "shifts TeO₃ groups"}, {"frequency_cm-1": 62, "symmetry": "A (∥ b)", "relative_intensity": 0, "raman_active": true, "kinetic_energy": "Te 61%, O 28%", "motion": "shifts TeO₃ groups"}, {"frequency_cm-1": 62, "symmetry": "B (⊥ b)", "relative_intensity": 0, "raman_active": true, "kinetic_energy": "Te 68%, O 27%", "motion": "shifts TeO₃ groups"}, {"frequency_cm-1": 68, "symmetry": "B (⊥ b)", "relative_intensity": 0, "raman_active": true, "kinetic_energy": "Te 48%, O 35%, Ca 17%", "motion": "shifts TeO₃ groups"}, {"frequency_cm-1": 69, "symmetry": "A (∥ b)", "relative_intensity": 0, "raman_active": true, "kinetic_energy": "Te 51%, O 40%", "motion": "shifts TeO₃ groups"}, {"frequency_cm-1": 78, "symmetry": "A (∥ b)", "relative_intensity": 0, "raman_active": true, "kinetic_energy": "Te 63%, O 33%", "motion": "shifts TeO₃ groups"}, {"frequency_cm-1": 80, "symmetry": "B (⊥ b)", "relative_intensity": 2, "raman_active": true, "kinetic_energy": "Te 68%, O 27%", "motion": "shifts TeO₃ groups"}, {"frequency_cm-1": 83, "symmetry": "B (⊥ b)", "relative_intensity": 1, "raman_active": true, "kinetic_energy": "Te 50%, O 25%, Ca 25%", "motion": "shifts TeO₃ groups"}, {"frequency_cm-1": 83, "symmetry": "A (∥ b)", "relative_intensity": 2, "raman_active": true, "kinetic_energy": "Te 50%, O 42%", "motion": "shifts TeO₃ groups"}, {"frequency_cm-1": 93, "symmetry": "A (∥ b)", "relative_intensity": 1, "raman_active": true, "kinetic_energy": "Te 61%, O 27%", "motion": "shifts TeO₃ groups"}, {"frequency_cm-1": 104, "symmetry": "B (⊥ b)", "relative_intensity": 0, "raman_active": true, "kinetic_energy": "Te 49%, O 41%"}, {"frequency_cm-1": 105, "symmetry": "A (∥ b)", "relative_intensity": 0, "raman_active": true, "kinetic_energy": "O 53%, Te 42%"}, {"frequency_cm-1": 108, "symmetry": "A (∥ b)", "relative_intensity": 1, "raman_active": true, "kinetic_energy": "Te 54%, O 37%", "motion": "shifts TeO₃ groups"}, {"frequency_cm-1": 111, "symmetry": "B (⊥ b)", "relative_intensity": 0, "raman_active": true, "kinetic_energy": "Te 60%, O 31%", "motion": "shifts TeO₃ groups"}, {"frequency_cm-1": 113, "symmetry": "B (⊥ b)", "relative_intensity": 2, "raman_active": true, "kinetic_energy": "O 56%, Te 31%"}, {"frequency_cm-1": 119, "symmetry": "A (∥ b)", "relative_intensity": 6, "raman_active": true, "kinetic_energy": "Te 59%, O 31%", "motion": "shifts TeO₃ groups"}, {"frequency_cm-1": 121, "symmetry": "B (⊥ b)", "relative_intensity": 3, "raman_active": true, "kinetic_energy": "Te 61%, O 33%", "motion": "shifts TeO₃ groups"}, {"frequency_cm-1": 130, "symmetry": "A (∥ b)", "relative_intensity": 3, "raman_active": true, "kinetic_energy": "O 42%, Te 34%, Ca 24%"}, {"frequency_cm-1": 138, "symmetry": "A (∥ b)", "relative_intensity": 2, "raman_active": true, "kinetic_energy": "O 59%, Te 22%, Ca 19%"}, {"frequency_cm-1": 139, "symmetry": "B (⊥ b)", "relative_intensity": 9, "raman_active": true, "kinetic_energy": "O 70%, Ca 25%", "motion": "turns TeO₃ groups"}, {"frequency_cm-1": 142, "symmetry": "B (⊥ b)", "relative_intensity": 3, "raman_active": true, "kinetic_energy": "O 44%, Ca 37%, Te 19%"}, {"frequency_cm-1": 149, "symmetry": "B (⊥ b)", "relative_intensity": 4, "raman_active": true, "kinetic_energy": "O 66%, Ca 22%", "motion": "turns TeO₃ groups"}, {"frequency_cm-1": 151, "symmetry": "A (∥ b)", "relative_intensity": 23, "raman_active": true, "kinetic_energy": "O 44%, Ca 38%, Te 18%"}, {"frequency_cm-1": 161, "symmetry": "A (∥ b)", "relative_intensity": 0, "raman_active": true, "kinetic_energy": "Ca 59%, O 34%"}, {"frequency_cm-1": 171, "symmetry": "B (⊥ b)", "relative_intensity": 2, "raman_active": true, "kinetic_energy": "O 78%", "motion": "turns TeO₃ groups"}, {"frequency_cm-1": 173, "symmetry": "A (∥ b)", "relative_intensity": 0, "raman_active": true, "kinetic_energy": "O 52%, Ca 34%"}, {"frequency_cm-1": 175, "symmetry": "A (∥ b)", "relative_intensity": 0, "raman_active": true, "kinetic_energy": "O 56%, Ca 29%", "motion": "turns TeO₃ groups"}, {"frequency_cm-1": 179, "symmetry": "B (⊥ b)", "relative_intensity": 7, "raman_active": true, "kinetic_energy": "Ca 64%, O 26%"}, {"frequency_cm-1": 180, "symmetry": "A (∥ b)", "relative_intensity": 3, "raman_active": true, "kinetic_energy": "O 58%, Ca 26%, Te 16%", "motion": "turns TeO₃ groups"}, {"frequency_cm-1": 183, "symmetry": "B (⊥ b)", "relative_intensity": 1, "raman_active": true, "kinetic_energy": "O 51%, Ca 40%"}, {"frequency_cm-1": 193, "symmetry": "A (∥ b)", "relative_intensity": 0, "raman_active": true, "kinetic_energy": "O 56%, Ca 34%"}, {"frequency_cm-1": 200, "symmetry": "A (∥ b)", "relative_intensity": 1, "raman_active": true, "kinetic_energy": "O 52%, Ca 40%"}, {"frequency_cm-1": 209, "symmetry": "B (⊥ b)", "relative_intensity": 8, "raman_active": true, "kinetic_energy": "O 56%, Ca 39%"}, {"frequency_cm-1": 209, "symmetry": "B (⊥ b)", "relative_intensity": 8, "raman_active": true, "kinetic_energy": "O 66%, Ca 23%", "motion": "turns TeO₃ groups"}, {"frequency_cm-1": 214, "symmetry": "A (∥ b)", "relative_intensity": 5, "raman_active": true, "kinetic_energy": "Ca 57%, O 35%"}, {"frequency_cm-1": 215, "symmetry": "A (∥ b)", "relative_intensity": 0, "raman_active": true, "kinetic_energy": "O 53%, Ca 38%"}, {"frequency_cm-1": 217, "symmetry": "A (∥ b)", "relative_intensity": 6, "raman_active": true, "kinetic_energy": "Ca 55%, O 38%"}, {"frequency_cm-1": 219, "symmetry": "B (⊥ b)", "relative_intensity": 9, "raman_active": true, "kinetic_energy": "Ca 71%, O 25%"}, {"frequency_cm-1": 228, "symmetry": "A (∥ b)", "relative_intensity": 2, "raman_active": true, "kinetic_energy": "Ca 81%, O 15%"}, {"frequency_cm-1": 228, "symmetry": "B (⊥ b)", "relative_intensity": 3, "raman_active": true, "kinetic_energy": "O 49%, Ca 41%"}, {"frequency_cm-1": 238, "symmetry": "A (∥ b)", "relative_intensity": 1, "raman_active": true, "kinetic_energy": "Ca 61%, O 30%"}, {"frequency_cm-1": 240, "symmetry": "B (⊥ b)", "relative_intensity": 1, "raman_active": true, "kinetic_energy": "Ca 71%, O 20%"}, {"frequency_cm-1": 256, "symmetry": "B (⊥ b)", "relative_intensity": 5, "raman_active": true, "kinetic_energy": "O 64%, Ca 31%", "motion": "turns TeO₃ groups"}, {"frequency_cm-1": 258, "symmetry": "B (⊥ b)", "relative_intensity": 9, "raman_active": true, "kinetic_energy": "O 56%, Ca 36%"}, {"frequency_cm-1": 260, "symmetry": "A (∥ b)", "relative_intensity": 0, "raman_active": true, "kinetic_energy": "Ca 64%, O 29%"}, {"frequency_cm-1": 274, "symmetry": "B (⊥ b)", "relative_intensity": 5, "raman_active": true, "kinetic_energy": "Ca 64%, O 31%"}, {"frequency_cm-1": 274, "symmetry": "A (∥ b)", "relative_intensity": 10, "raman_active": true, "kinetic_energy": "O 55%, Ca 42%"}, {"frequency_cm-1": 280, "symmetry": "B (⊥ b)", "relative_intensity": 19, "raman_active": true, "kinetic_energy": "Ca 76%"}, {"frequency_cm-1": 291, "symmetry": "A (∥ b)", "relative_intensity": 0, "raman_active": true, "kinetic_energy": "O 55%, Ca 39%"}, {"frequency_cm-1": 298, "symmetry": "B (⊥ b)", "relative_intensity": 13, "raman_active": true, "kinetic_energy": "Ca 48%, O 47%"}, {"frequency_cm-1": 307, "symmetry": "B (⊥ b)", "relative_intensity": 16, "raman_active": true, "kinetic_energy": "O 88%", "motion": "bends TeO₃ groups"}, {"frequency_cm-1": 308, "symmetry": "A (∥ b)", "relative_intensity": 33, "raman_active": true, "kinetic_energy": "O 75%, Ca 22%", "motion": "bends TeO₃ groups"}, {"frequency_cm-1": 329, "symmetry": "B (⊥ b)", "relative_intensity": 29, "raman_active": true, "kinetic_energy": "O 82%", "motion": "bends TeO₃ groups"}, {"frequency_cm-1": 333, "symmetry": "A (∥ b)", "relative_intensity": 6, "raman_active": true, "kinetic_energy": "O 88%", "motion": "bends TeO₃ groups"}, {"frequency_cm-1": 342, "symmetry": "A (∥ b)", "relative_intensity": 0, "raman_active": true, "kinetic_energy": "O 88%", "motion": "bends TeO₃ groups"}, {"frequency_cm-1": 350, "symmetry": "B (⊥ b)", "relative_intensity": 4, "raman_active": true, "kinetic_energy": "O 87%", "motion": "bends TeO₃ groups"}, {"frequency_cm-1": 353, "symmetry": "B (⊥ b)", "relative_intensity": 41, "raman_active": true, "kinetic_energy": "O 88%", "motion": "bends TeO₃ groups"}, {"frequency_cm-1": 356, "symmetry": "A (∥ b)", "relative_intensity": 3, "raman_active": true, "kinetic_energy": "O 95%", "motion": "bends TeO₃ groups"}, {"frequency_cm-1": 373, "symmetry": "B (⊥ b)", "relative_intensity": 19, "raman_active": true, "kinetic_energy": "O 88%", "motion": "bends TeO₃ groups"}, {"frequency_cm-1": 374, "symmetry": "A (∥ b)", "relative_intensity": 4, "raman_active": true, "kinetic_energy": "O 92%", "motion": "bends TeO₃ groups"}, {"frequency_cm-1": 383, "symmetry": "A (∥ b)", "relative_intensity": 9, "raman_active": true, "kinetic_energy": "O 87%", "motion": "bends TeO₃ groups"}, {"frequency_cm-1": 390, "symmetry": "B (⊥ b)", "relative_intensity": 21, "raman_active": true, "kinetic_energy": "O 84%", "motion": "bends TeO₃ groups"}, {"frequency_cm-1": 393, "symmetry": "A (∥ b)", "relative_intensity": 0, "raman_active": true, "kinetic_energy": "O 91%", "motion": "bends TeO₃ groups"}, {"frequency_cm-1": 409, "symmetry": "B (⊥ b)", "relative_intensity": 7, "raman_active": true, "kinetic_energy": "O 83%", "motion": "bends TeO₃ groups"}, {"frequency_cm-1": 418, "symmetry": "A (∥ b)", "relative_intensity": 0, "raman_active": true, "kinetic_energy": "O 86%", "motion": "bends TeO₃ groups"}, {"frequency_cm-1": 422, "symmetry": "B (⊥ b)", "relative_intensity": 25, "raman_active": true, "kinetic_energy": "O 91%", "motion": "bends TeO₃ groups"}, {"frequency_cm-1": 440, "symmetry": "B (⊥ b)", "relative_intensity": 0, "raman_active": true, "kinetic_energy": "O 89%", "motion": "bends TeO₃ groups"}, {"frequency_cm-1": 447, "symmetry": "A (∥ b)", "relative_intensity": 7, "raman_active": true, "kinetic_energy": "O 83%", "motion": "bends TeO₃ groups"}, {"frequency_cm-1": 678, "symmetry": "A (∥ b)", "relative_intensity": 30, "raman_active": true, "kinetic_energy": "O 90%", "motion": "stretches Te–O antisymmetrically"}, {"frequency_cm-1": 685, "symmetry": "B (⊥ b)", "relative_intensity": 8, "raman_active": true, "kinetic_energy": "O 89%", "motion": "stretches Te–O antisymmetrically"}, {"frequency_cm-1": 689, "symmetry": "B (⊥ b)", "relative_intensity": 68, "raman_active": true, "kinetic_energy": "O 90%", "motion": "stretches Te–O antisymmetrically"}, {"frequency_cm-1": 690, "symmetry": "A (∥ b)", "relative_intensity": 100, "raman_active": true, "kinetic_energy": "O 89%", "motion": "stretches Te–O antisymmetrically"}, {"frequency_cm-1": 698, "symmetry": "B (⊥ b)", "relative_intensity": 15, "raman_active": true, "kinetic_energy": "O 90%", "motion": "stretches Te–O antisymmetrically"}, {"frequency_cm-1": 698, "symmetry": "A (∥ b)", "relative_intensity": 59, "raman_active": true, "kinetic_energy": "O 90%", "motion": "stretches Te–O antisymmetrically"}, {"frequency_cm-1": 700, "symmetry": "A (∥ b)", "relative_intensity": 9, "raman_active": true, "kinetic_energy": "O 88%", "motion": "stretches Te–O antisymmetrically"}, {"frequency_cm-1": 714, "symmetry": "B (⊥ b)", "relative_intensity": 47, "raman_active": true, "kinetic_energy": "O 89%", "motion": "stretches Te–O antisymmetrically"}, {"frequency_cm-1": 731, "symmetry": "B (⊥ b)", "relative_intensity": 90, "raman_active": true, "kinetic_energy": "O 90%", "motion": "stretches Te–O antisymmetrically"}, {"frequency_cm-1": 732, "symmetry": "A (∥ b)", "relative_intensity": 2, "raman_active": true, "kinetic_energy": "O 89%", "motion": "stretches Te–O antisymmetrically"}, {"frequency_cm-1": 751, "symmetry": "B (⊥ b)", "relative_intensity": 10, "raman_active": true, "kinetic_energy": "O 90%", "motion": "stretches Te–O"}, {"frequency_cm-1": 754, "symmetry": "A (∥ b)", "relative_intensity": 6, "raman_active": true, "kinetic_energy": "O 91%", "motion": "stretches Te–O"}, {"frequency_cm-1": 770, "symmetry": "B (⊥ b)", "relative_intensity": 14, "raman_active": true, "kinetic_energy": "O 93%", "motion": "stretches Te–O"}, {"frequency_cm-1": 773, "symmetry": "A (∥ b)", "relative_intensity": 0, "raman_active": true, "kinetic_energy": "O 91%", "motion": "stretches Te–O"}, {"frequency_cm-1": 785, "symmetry": "B (⊥ b)", "relative_intensity": 18, "raman_active": true, "kinetic_energy": "O 93%", "motion": "stretches Te–O symmetrically"}, {"frequency_cm-1": 793, "symmetry": "A (∥ b)", "relative_intensity": 6, "raman_active": true, "kinetic_energy": "O 93%", "motion": "stretches Te–O symmetrically"}, {"frequency_cm-1": 799, "symmetry": "B (⊥ b)", "relative_intensity": 2, "raman_active": true, "kinetic_energy": "O 93%", "motion": "stretches Te–O"}, {"frequency_cm-1": 803, "symmetry": "A (∥ b)", "relative_intensity": 0, "raman_active": true, "kinetic_energy": "O 92%", "motion": "stretches Te–O symmetrically"}]}, "ground_state": {"method": "r²SCAN", "program": "dft", "energy_above_hull_meV_per_atom": 16, "magnetic_order": "none"}, "notes_on_the_results": {"notes": ["The second strongest line, at 731 cm⁻¹, is 90% as strong as the strongest, so a small error could make them change places.", "The Born charges, as means over directions and each element's atoms, are 2.52 for Ca, 2.78 for Te and −1.77 for O. A line's dipole needn't follow from the mean Born charges, since their principal values run from 1.77 to 4.05 for Te and from −3.08 to −1.02 for O.", "The remaining notes are on the crystal's structure and ground state.", "The crystal lies 16 meV per atom above another structure of this formula, in space group P4_3."]}, "run_times": {"this_property": ["r²SCAN DFPT Γ-point phonons, permittivity and Born charges with their ground state (30 atoms, 24 k-points, further k-points of its own for the field's response): 2.1 min on 16 vCPUs (AMD EPYC)."]}}